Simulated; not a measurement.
{"conductor": "NiAl (CsCl type)", "boundary": "Σ5 (310)[001] symmetric tilt boundary", "disorientation_deg": 36.9, "guest": "Mg in place of Ni", "series": ["The resistance that guests add to the Σ5 (310)[001] symmetric tilt boundary of NiAl (CsCl type)", "The resistance that Mg adds to conductors' grain boundaries"], "method": "Landauer transmission at zero bias between two semi-infinite perfect crystals, from plane-wave PAW DFT in our DFT code, in r²SCAN, PBEsol and LAK (the meta-GGA of Lebeda, Aschebrock and Kümmel), all on one structure. The junction's potential comes from a slab of 110 atoms, with about 15 Å or more of each crystal, k-points that span 38 Å or more, a Gaussian smearing of 0.1 eV and no search for lower electronic states. Each crystal's potential comes from a bulk run of its own. The plane waves fade out smoothly around 480 eV in r²SCAN, 360 eV in PBEsol and 570 eV in LAK. The conductance per area, G, is averaged over the electrons' energies at 300 K, with the atoms at rest, and is summed over 978 inequivalent k-points in r²SCAN, which the program refined. With G₁ and G₂ the perfect crystals' ballistic conductances, the specific resistance is 1/G − (1/G₁ + 1/G₂)/2, a formula that takes the arriving electrons' directions to be randomised. 1 fΩ m² is 10⁻¹⁵ Ω m². Those sizes and methods are of the cell with 3.86 guests per nm². The clean boundary has the same cutoffs, in its own repeat.", "structure_found_by": "The clean boundary is flat, ordered and at 0 K. 664 trials on interatomic potentials, ranked by the learned potential PET-MAD, proposed its forms, at the crystal's own composition. r²SCAN relaxed the best in a periodic bicrystal, whose boundaries are about 13 Å apart, and this is the lowest that ended soundly, or the simplest that ties with it. It was then set between two perfect crystals at r²SCAN's lattice, which were held at the offset of that bicrystal's grains, and r²SCAN relaxed the 19 Å between them again, in a slab with about 7 Å or more of each. At 1.29 guests per nm², a learned potential proposed the guest's sites, r²SCAN relaxed 4 of them, and the lowest sound one was taken. Each denser cell starts from that site in a smaller repeat, with no new search, so it needn't be the lowest form at its coverage, and whether it would form wasn't calculated. Every cell was relaxed as a bicrystal with guests at one of its two boundaries, whose grains could part and slide, and then between perfect crystals as the clean one was. The guests are an ordered array, and not a random one. The dilute guest had no moment over 0.1 μB, so no cell has spin.", "tests": "On 15 ordered grain boundaries in 11 conductors, 25 Å of each crystal in the slab changed the resistance by at most 0.5%. Relaxing a region about 10 Å thicker around each of those boundaries changed its resistance by at most 2%. As a second code, SIESTA with TBtrans repeated 200 of our smaller ordered boundaries in PBEsol, on the same structures and by the same formula. Of those, 95 had a guest, and 183 were drawn at random. It gave no result on 2 more. Our DFT code's whole resistance differed from SIESTA's by a median 1.3%, and by at most 20%. In seven null tests, in which the guest was the host's own atom in a shaken supercell, the resistance came within 1.5% of the clean boundary's, and our margin for a real change is twice that. Without the refined run, what the guests add in the main method moved by a median 0.2% of the clean boundary's resistance, and by at most 3%, in 51 cells of 19 cases. A null test at copper's coherent twin was then 3.6% off, so without that run the margin is 7% at a boundary that reflects under a tenth.", "lab_check": "We found no usable measurement of what a known amount of an impurity adds to a boundary's resistance. On elemental metals' clean boundaries this method missed its lab check, as in earlier studies, since real polycrystals resisted up to several times as much.", "the_dilute_site": {"about": "In r²SCAN, PBEsol and RPBE, on r²SCAN's structures, scaled to each method's lattice, at a fixed length and at 0 K. A negative energy favours the boundary over the guest's lowest such site in the bulk. In 20 tests, twice the area moved such an energy by about 0.04 eV on average (3 to 6% of the mean size), and by 0.2 eV at most. The lab check above isn't of these energies.", "sort": "in place of Ni", "distance_from_the_boundary's_plane_A": 0.79, "segregation_energy_eV": {"r²SCAN": -1.13, "PBEsol": -1.16, "RPBE": -1.07}}, "by_coverage": [{"guests_per_nm2": 1.29, "guests'_spacing_along_their_rows_and_between_those_A": [8.6, 9.0], "doubts": ["Some of these results are doubtful; see the notes after them."], "results": {"r²SCAN": {"specific_resistance_fOhm_m2": 0.663, "conductance_per_fOhm_m2": 0.6015, "perfect_crystal's_ballistic_conductance_per_fOhm_m2": 1.0, "percent_of_channels_reflected": 39.9, "program's_estimate_of_the_k_sum's_error_in_the_conductance_percent": 0.9}, "PBEsol": {"specific_resistance_fOhm_m2": 0.639, "conductance_per_fOhm_m2": 0.6126, "perfect_crystal's_ballistic_conductance_per_fOhm_m2": 1.01, "percent_of_channels_reflected": 39.1, "program's_estimate_of_the_k_sum's_error_in_the_conductance_percent": 0.9}, "LAK": {"specific_resistance_fOhm_m2": 0.688, "conductance_per_fOhm_m2": 0.592, "perfect_crystal's_ballistic_conductance_per_fOhm_m2": 0.998, "percent_of_channels_reflected": 40.7, "program's_estimate_of_the_k_sum's_error_in_the_conductance_percent": 0.9}}, "clean_boundary's_specific_resistance_fOhm_m2": {"r²SCAN": 0.575, "PBEsol": 0.556, "LAK": 0.595}, "added_resistance_fOhm_m2": {"r²SCAN": 0.088, "PBEsol": 0.083, "LAK": 0.093}, "added_as_percent_of_the_clean": {"r²SCAN": 15, "PBEsol": 15, "LAK": 16}, "agreement": "All 3 methods with a value have it raise the resistance, by 15% to 16%.", "in_r²SCAN": {"guest's_neighbours_within_1.25_times_its_shortest_bonds_A": {"Ni": [2.32, 2.69, 2.88, 2.88, 3.06], "Al": [2.68, 2.68, 2.83, 2.83, 2.84, 2.84]}, "widening_over_the_clean_boundary_A": 0.07, "grains'_slide_from_the_start_A": 0.25, "largest_change_in_a_distance_under_3.5_A_from_the_start_A": 0.09, "guest's_Bader_charge_e": "left out, as the program doubted its basins"}, "notes_on_the_results": {"doubts": ["In r²SCAN and PBEsol and LAK this cell or the clean one lacks the second, refined self-consistent run, so their difference is less sure."]}}, {"guests_per_nm2": 3.86, "guests'_spacing_along_their_rows_and_between_those_A": [2.9, 9.0], "doubts": ["Some of these results are doubtful; see the notes after them."], "results": {"r²SCAN": {"specific_resistance_fOhm_m2": 0.918, "conductance_per_fOhm_m2": 0.5217, "perfect_crystal's_ballistic_conductance_per_fOhm_m2": 1.0, "percent_of_channels_reflected": 47.9, "program's_estimate_of_the_k_sum's_error_in_the_conductance_percent": 0.7}, "PBEsol": {"specific_resistance_fOhm_m2": 0.873, "conductance_per_fOhm_m2": 0.5356, "perfect_crystal's_ballistic_conductance_per_fOhm_m2": 1.01, "percent_of_channels_reflected": 46.8, "program's_estimate_of_the_k_sum's_error_in_the_conductance_percent": 0.7}, "LAK": {"specific_resistance_fOhm_m2": 0.959, "conductance_per_fOhm_m2": 0.5099, "perfect_crystal's_ballistic_conductance_per_fOhm_m2": 0.998, "percent_of_channels_reflected": 48.9, "program's_estimate_of_the_k_sum's_error_in_the_conductance_percent": 0.6}}, "clean_boundary's_specific_resistance_fOhm_m2": {"r²SCAN": 0.575, "PBEsol": 0.556, "LAK": 0.595}, "added_resistance_fOhm_m2": {"r²SCAN": 0.343, "PBEsol": 0.317, "LAK": 0.365}, "added_as_percent_of_the_clean": {"r²SCAN": 60, "PBEsol": 57, "LAK": 61}, "agreement": "All 3 methods with a value have it raise the resistance, by 57% to 61%.", "in_r²SCAN": {"guest's_neighbours_within_1.25_times_its_shortest_bonds_A": {"Ni": [2.41, 2.66, 2.81], "Al": [2.83, 2.83, 2.87, 2.87, 2.97, 2.97], "Mg": [2.86, 2.86]}, "widening_over_the_clean_boundary_A": 0.31, "grains'_slide_from_the_start_A": 0.74, "largest_change_in_a_distance_under_3.5_A_from_the_start_A": 0.42, "guest's_Bader_charge_e": "left out, as the program doubted its basins"}, "notes_on_the_results": {"doubts": ["From its start at the searched site the grains slid by 0.7 Å, and neighbours' distances changed by up to 0.4 Å. So the boundary has changed its form, and the added resistance includes that.", "In r²SCAN and PBEsol and LAK this cell or the clean one lacks the second, refined self-consistent run, so their difference is less sure."]}}], "the_boundary": {"about": "In r²SCAN, for the clean boundary in the periodic bicrystal. A bond joins unlike atoms within 3.1 Å. An atom is disturbed if its neighbours lie, as a root mean square, over a tenth of the shortest bond from their places in either grain.", "lattice_constants_A": [2.864, 2.864, 2.864], "energy_J_m2": 1.22, "excess_volume_A3_per_A2": 0.39, "repeat's_area_A2": 25.9, "the_boundary's_plane_is": "a mirror", "disturbed_atoms_per_nm2": 38.6, "net_bonds_missing_per_nm2": 15.4, "shortest_distances_A": {"bicrystal": {"Al–Al": 2.55, "Al–Ni": 2.41, "Ni–Ni": 2.36}, "bulk": {"Al–Al": 2.86, "Al–Ni": 2.48, "Ni–Ni": 2.86}}}, "structure_at_3.86_guests_per_nm2": {"guest's_place_among_the_atoms_between_counted_from_0": 19, "repeat_in_the_plane_A": [[2.8638, 0.0, 0.0], [0.0, 9.056, 0.0]], "lower_crystal": {"fills_the_heights_below_A": 3.351, "vectors_A": [[2.8638, 0.0, 0.0], [0.0, 9.056, 0.0], [0.0, -2.7168, 0.9056]], "atoms_A": [["Ni", 0.001, 5.366, 4.709], ["Al", 1.433, 4.46, 6.521]]}, "atoms_between_A": [["Al", 1.433, 3.558, 3.798], ["Ni", 0.001, 8.075, 3.815], ["Al", 1.433, 0.835, 4.7], ["Ni", 0.001, 5.363, 4.715], ["Al", 1.433, 7.16, 5.626], ["Ni", 0.001, 2.649, 5.591], ["Ni", 0.001, 8.986, 6.501], ["Al", 1.433, 4.45, 6.524], ["Al", 1.433, 1.747, 7.405], ["Ni", 0.001, 6.237, 7.452], ["Al", 1.433, 8.079, 8.296], ["Ni", 0.001, 3.556, 8.337], ["Ni", 0.001, 0.842, 9.202], ["Al", 1.433, 5.323, 9.312], ["Ni", 0.001, 7.173, 10.073], ["Al", 1.433, 2.675, 10.119], ["Al", 1.433, 8.951, 11.002], ["Ni", 0.001, 4.399, 11.294], ["Al", 1.433, 6.399, 11.897], ["Mg", 0.001, 1.843, 12.465], ["Ni", 0.001, 8.287, 12.988], ["Al", 1.433, 4.224, 13.525], ["Al", 1.433, 6.928, 14.497], ["Ni", 0.001, 2.624, 14.741], ["Al", 1.433, 0.63, 15.033], ["Ni", 0.001, 5.173, 15.464], ["Ni", 0.001, 7.935, 16.19], ["Al", 1.433, 3.418, 16.426], ["Ni", 0.001, 1.494, 17.091], ["Al", 1.433, 6.143, 17.217], ["Al", 1.433, 8.801, 18.038], ["Ni", 0.001, 4.342, 18.165], ["Al", 1.433, 2.452, 18.969], ["Ni", 0.001, 7.029, 19.031], ["Ni", 0.001, 0.657, 19.847], ["Al", 1.433, 5.217, 19.946], ["Al", 1.433, 7.93, 20.821], ["Ni", 0.001, 3.373, 20.781], ["Al", 1.433, 1.566, 21.696], ["Ni", 0.001, 6.111, 21.744], ["Al", 1.433, 4.277, 22.615], ["Ni", 0.001, 8.819, 22.638]], "upper_crystal": {"fills_the_heights_above_A": 23.075, "vectors_A": [[-2.8638, 0.0, 0.0], [0.0, -9.056, 0.0], [0.0, 2.7168, 0.9056]], "atoms_A": [["Ni", 2.865, 4.287, 18.094], ["Al", 1.433, 5.193, 19.905]]}}, "run_times": ["r²SCAN relaxation between two leads, in our DFT code (74 atoms): 13 s on one H200.", "r²SCAN relaxation of a bicrystal and its third vector, in our DFT code (168 atoms): 250 s on 32 vCPUs (AMD EPYC 9755).", "r²SCAN relaxation of a bicrystal and its third vector, in our DFT code (168 atoms): 9 s on one H200.", "r²SCAN relaxation between two leads, in our DFT code, 2 runs (74 to 216 atoms): 166 to 308 s each on 32 vCPUs (Intel Xeon).", "r²SCAN transmission in our DFT code (324 atoms): 215 s on one H100.", "PBEsol transmission in our DFT code (324 atoms): 152 s on one H100.", "LAK transmission in our DFT code (324 atoms): 240 s on one H100.", "r²SCAN transmission in our DFT code, 2 runs (110 atoms): 701 to 1,805 s each on 32 vCPUs (AMD EPYC 9755, Intel Xeon).", "PBEsol transmission in our DFT code, 2 runs (110 atoms): 634 to 1,266 s each on 32 vCPUs (AMD EPYC 9755, Intel Xeon).", "LAK transmission in our DFT code, 2 runs (110 atoms): 536 to 1,897 s each on 32 vCPUs (AMD EPYC, AMD EPYC 9755).", "r²SCAN relaxation of a bicrystal and its third vector, in our DFT code, 2 runs (56 atoms): 21 to 277 s each on 16 vCPUs (AMD EPYC, Intel Xeon Platinum 8259CL)."]}